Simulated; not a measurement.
{"formula": "SbAsO3", "space_group": "P2_1/c", "property": "point defect", "of": {"defect": "interstitial As"}, "method": {"name": "HSE06 supercell at one k-point, with the atoms held where r²SCAN+rVV10 left them after a search in PBEsol, and corrected for its size", "program": "VASP 6.6.1, with our DFT code for the band gap and the permittivities, and pydefect 0.10.1 for the correction", "known_error": "This sort of defect wasn't checked systematically, but donors' levels deeper than 0.1 eV were 0.3 eV from measured ones on average, and anion vacancies' 0.5 eV."}, "notes": ["Charges from +3 to −1 were calculated, in a supercell of 80 atoms whose images lie 10.2 Å apart. There, at one mean-value k-point, away from Γ, VASP relaxed 19 defect structures with PBEsol, and then, with r²SCAN+rVV10, the best at each charge that the defect held. A relaxation stops, often at its first step in the second functional, once it is predicted to gain under 4 meV more in the first or 8 meV in the second, and that gain is counted. One that runs out of steps may have up to 50 meV left. The size correction (after Kumagai and Oba) uses a static permittivity of 7.3 to 11.3 by axis.", "The search stops at a charge of +3, though the defect has more electrons to lose. So a level may be missing where the Fermi level is low.", "Each charge's spin was chosen at a k-point that splits degenerate levels, and in PBEsol unless another came close there, so a higher one may be the true one. Only its likeliest places were calculated, so a lower one may have been missed. Only the nearest neighbours are listed, so longer bonds may be left out.", "The remaining notes are on the crystal's structure and ground state.", "The gap in r²SCAN+rVV10 is typically 20 to 30% too narrow, by our tests."], "caution": "Some of these results are doubtful; see the notes after them.", "structure": {"cell": {"a": 4.553, "b": 13, "c": 6.735, "beta": 127.26}, "sites": [["Sb", "4e", 0.1846, 0.1444, 0.1772], ["As", "4e", 0.2801, 0.094, 0.7442], ["O", "4e", 0.0162, 0.5935, 0.6658], ["O", "4e", 0.1369, 0.2102, 0.5687], ["O", "4e", 0.3452, 0.6396, 0.4526]], "relaxed_in": "r²SCAN+rVV10", "starting_structure": "a measured one from the Crystallography Open Database"}, "values": {"host_band_gap_eV": 4.5, "stable_charges": [3, 1, 0, -1], "further_charges_may_be_stable": true, "transition_levels": [{"charges": "+3/+1", "above_valence_band_eV": 1.83, "below_conduction_band_eV": 2.67}, {"charges": "+1/0", "above_valence_band_eV": 1.99, "below_conduction_band_eV": 2.51}, {"charges": "0/-1", "above_valence_band_eV": 2.93, "below_conduction_band_eV": 1.56}]}, "ground_state": {"method": "r²SCAN+rVV10", "program": "our DFT code", "energy_above_hull_meV_per_atom": 0, "magnetic_order": "none"}, "notes_on_the_results": {"notes": ["VASP then ran HSE06 on five of the defect's structures and on the perfect cell, with the atoms held. Those are the states that were stable in r²SCAN or might become so, and the hybrid hasn't tested any other charge. The valence-band top is the perfect cell's highest level, moved by r²SCAN's step from its k-point to the true top, and the gap of 4.5 eV is HSE06's by our DFT code. These values leave out spin–orbit coupling, which narrows the ground state's gap by 0.03 eV.", "As the Fermi level rises through the gap, the defect's charge goes from +3 to +1, then 0, then −1. (+3/+1) lies 1.83 eV above the valence-band top and 2.67 eV below the conduction-band bottom. It takes more than one electron at once (negative U), and there the charge +2 lies 0.40 eV higher. (+1/0) lies 1.99 eV above the valence-band top and 2.51 eV below the conduction-band bottom. (0/−1) lies 2.93 eV above the valence-band top and 1.56 eV below the conduction-band bottom.", "Counting from the valence-band top, the study from r²SCAN+rVV10's energies, in the same gap, has (+3/+1) at 1.79 eV; (+1/0) at 1.92 eV; (0/−1) at 2.85 eV.", "At a charge of +3, it has 3 O at 1.80 to 1.90 Å, and one Sb atom has moved 0.9 Å away from it. At a charge of +1, it has 2 O at 1.86 to 1.96 Å, and 2 O atoms have moved 0.7 to 0.8 Å away from it. At a charge of 0, with one unpaired electron and 61% of the atoms' spin on one As, it has 1 O at 1.84 Å, and one O atom has moved 1.3 Å away from it. At a charge of −1, it has 1 O at 1.83 Å, and one O atom has moved 0.8 Å off its site.", "HSE06 often makes so wide a gap too narrow, by a few tenths of an eV or, in the widest, by over 2 eV, so levels may lie further from one edge or both than is given, and one just inside the true gap may be missed."]}, "run_times": {"this_property": ["Our DFT code, r²SCAN single point (20 atoms, 30 k-points): 13 s on 4 vCPUs (AMD EPYC).", "Our DFT code, r²SCAN single point (20 atoms, 112 k-points): 9 s on 16 vCPUs (AMD EPYC).", "Our DFT code, r²SCAN single point with band energies, 2 runs (20 atoms, 30 k-points): 9 s (bands at 48 k-points) and 10 s (bands at 83 k-points) on 16 vCPUs (AMD EPYC).", "Our DFT code, r²SCAN single point with band energies, 2 runs (20 atoms): 17 s (30 k-points, bands at 20 k-points) and 18 s (72 k-points, bands at 4 k-points) on 4 vCPUs (AMD EPYC).", "Our DFT code, HSE06 single point with band energies (20 atoms, 16 k-points, bands at 3 k-points): 73 s on 16 vCPUs (AMD EPYC).", "Our DFT code, r²SCAN DFPT Γ-point phonons, permittivity and Born charges with their ground state (20 atoms, 30 k-points, further k-points of its own for the field's response): 62 s on 16 vCPUs (AMD EPYC).", "pydefect, finite-size charge corrections, 25 runs: 2 to 3 s each on 4 vCPUs (AMD EPYC), summing to 55 s.", "Its runs, timed or not, include those on the perfect crystal, and the semilocal search for the defect's structures."]}}